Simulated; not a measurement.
{"formula": "LiTlSnBr6", "space_group": "P-31c", "property": "Mössbauer parameters", "of": {"nucleus": "119Sn"}, "method": {"name": "r²SCAN+rVV10", "program": "dft", "known_error": "In our tests its isomer shifts missed 27 measured ones by 0.12 mm/s on average, and its splittings were typically a quarter off, and too large for tin(II)."}, "notes": ["The parameters are for atoms at rest. Velocities are for the γ ray of 23.87 keV. The splitting has the sign of eQVzz, for the excited level's tabulated quadrupole moment Q of −132 mb (Stone, IAEA, INDC(NDS)-0833, 2021).", "The isomer shift is against CaSnO₃ or SnO₂, from the density at the nucleus by a straight line that is fitted to the measured shifts of 27 sites. How well it ranks similar crystals hasn't been tested.", "Spin–orbit coupling is left out, which can move the gradients at and beside Tl and Sn. In our tests it moved some heavy elements' by next to nothing, and Bi's in Bi₂Se₃ by over half.", "The remaining notes are on the crystal's structure and ground state.", "Without spin–orbit coupling, the gap in r²SCAN+rVV10 of a halide of Tl or Pb is typically about 10% too narrow."], "structure": {"cell": {"a": 6.912, "c": 14.061}, "sites": [["Li", "2c", "1/3", "2/3", 0.25], ["Tl", "2b", 0, 0, 0], ["Sn", "2d", "2/3", "1/3", 0.25], ["Br", "12i", 0.0095, 0.3739, 0.6415]], "relaxed_in": "r²SCAN+rVV10", "starting_structure": "a calculated one from the Alexandria database"}, "values": {"sites": {"Sn": {"isomer_shift_mm_per_s": 1.09, "quadrupole_splitting_mm_per_s": 0.02, "Vzz_1e21_V_per_m2": -0.28, "asymmetry": 0, "Vzz_axis": "along c"}}}, "ground_state": {"method": "r²SCAN+rVV10", "program": "dft", "energy_above_hull_meV_per_atom": 51, "magnetic_order": "none"}, "notes_on_the_results": {"notes": ["By Löwdin's projections, Sn's valence shell holds 1.18 s and 1.88 p electrons, of which the p orbital along the axis of Vzz holds 0.63 electrons, and the two across it 0.63 each on average. These counts move charge from anions to cations, so they compare only between sites with like neighbours, and to about 0.03 electron. In our tests an imbalance of under 0.2 electron followed the gradient poorly. In a few test crystals an s electron was worth about +3.6 mm/s of shift, and a p electron −0.4."]}, "run_times": {"this_property": ["r²SCAN+rVV10 single point with electric field gradients (18 atoms, 75 k-points): 6 s on 16 vCPUs (AMD EPYC).", "r²SCAN+rVV10 single point (18 atoms, 75 k-points): 18 s on 16 vCPUs (Intel Xeon).", "Together these used 6.4 vCPU-minutes."]}}